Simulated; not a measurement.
{"formula": "CuMnTe3", "space_group": "P-1", "property": "magnetic ground state among collinear orders", "method": {"name": "r²SCAN", "program": "dft", "known_error": "On metals of V to Ni other than oxides and halides in our tests, it told rightly whether a magnet has a net moment or is an antiferromagnet in 82 of 96, made strong magnets' net moments 14% too large on average, and gave moments to 13 of 22 that have no magnetic order. Its competing phases and elements may have used any of our builds. Put on one zero, their energies agreed within 0.13 meV per atom in nine of ten, but about one magnetic run in fifty ended in another state."}, "notes": ["The moments are spins alone, and a site's is that within a sphere whose radius is about 0.4 of its atom's shortest bond.", "A label such as Te1 counts that element's sites, in the structure's order.", "The values with spin–orbit coupling rest on a further run, with no atom moved and the spins started along c. All the others leave it out.", "Moments that are too large can reverse the polarisation's sign, as they do in iron.", "In our tests r²SCAN made most magnetic metals' net moments too large, a few by over half. A weak moment can be several times too large, and even a large one may not be real."], "caution": "Some of these results are doubtful; see the notes after them.", "structure": {"cell": {"a": 6.75, "b": 6.888, "c": 6.89, "alpha": 63, "beta": 89.13, "gamma": 64.06}, "sites": [["Cu", "2i", 0.0951, 0.2694, 0.4145], ["Mn", "2i", 0.3296, 0.8245, 0.0109], ["Te", "2i", 0.0686, 0.9882, 0.267], ["Te", "2i", 0.2698, 0.2909, 0.7599], ["Te", "2i", 0.4147, 0.3509, 0.2451]], "relaxed_in": "r²SCAN", "starting_structure": "a calculated one from the Alexandria database"}, "values": {"magnetic_order": "ferromagnetic", "kind_of_order_is_decided_in_this_method": true, "net_moment_μB_per_formula_unit": 3.03, "magnetisation_T": 0.28, "site_moments_μB": {"Cu": -0.07, "Mn": 3.68, "Te1": -0.14, "Te3": -0.14, "Te2": -0.13}, "spin_polarisation_at_fermi_level_percent": -1, "with_spin_orbit": {"sizes_of_spin_moments_μB": {"Mn": 3.69}, "net_spin_moment_μB_per_formula_unit": 3.08}, "without_it_on_the_same_k_points": {"sizes_of_spin_moments_μB": {"Mn": 3.68}, "net_spin_moment_μB_per_formula_unit": 3.02}, "list_of_orders": [{"order": "parallel spins", "energy_meV_per_magnetic_atom": 0}, {"order": "spins opposed in all of the Mn–Mn pairs at 3.96 Å, none at 4.11 Å and none at 5.90 Å", "energy_meV_per_magnetic_atom": 30}, {"order": "spins opposed in none of the Mn–Mn pairs at 3.96 Å, all at 4.11 Å and none at 5.90 Å", "energy_meV_per_magnetic_atom": 44}, {"order": "spins opposed in none of the Mn–Mn pairs at 3.96 Å, all at 4.11 Å and all at 5.90 Å", "energy_meV_per_magnetic_atom": 45}]}, "ground_state": {"method": "r²SCAN", "program": "dft", "energy_above_hull_meV_per_atom": 104}, "notes_on_the_results": {"notes": ["By their coarse meshes of k-points, the list's energies can be several meV off.", "The polarisation is averaged over about 0.1 eV, and is negative since it favours the minority spin.", "The crystal's relaxation began in space group R-3 with 10 atoms in the primitive cell, and didn't keep that symmetry.", "This is the lowest state found from 29 collinear starts. The list's distances and energies, per Mn, are from rougher runs with fewer k-points, on one structure close to the final one. With the two compared states relaxed and with the full k-points, the best other state lies 26 meV per Mn higher. The list leaves out further states, from +48 up.", "Parallel spins gain 35 meV per Mn on leaving the crystal's symmetry, under which the electrons share a degenerate level's orbitals equally. That comes from filling some of those orbitals rather than others, together with the distortion, and mostly from the filling if the atoms hardly move."]}}